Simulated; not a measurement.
{"formula": "Y2C", "space_group": "P6_3/mmc", "property": "plasma frequency and Fermi velocity", "method": {"name": "r²SCAN", "program": "The DFT code and BoltzTraP2 26.3.1", "known_error": "In our tests on 28 metals, its plasma frequencies missed the measured ones by 13% in the median and were mostly too high, most of all in the magnets Fe and FeSn, at 1.7 and 2.6 times the measured."}, "notes": ["BoltzTraP2 interpolated the bands from 148 irreducible k-points. The sums over the Fermi surface are at 300 K, without spin–orbit coupling. The plasma frequency is Drude's, unscreened. All electrons are taken to have one mean free path λ, which isn't calculated. Correlations that make electrons heavier are left out.", "These are the figures of the magnetic order that is given, and can change much with that order."], "caution": "The crystal's structure or ground state is in some doubt; see the notes after the results.", "structure": {"cell": {"a": 3.593, "c": 12.533}, "sites": [["Y", "4f", "1/3", "2/3", 0.1072], ["C", "2a", 0, 0, 0]], "relaxed_in": "r²SCAN", "starting_structure": "a calculated one from the Alexandria database"}, "values": {"plasma_frequency_eV": 2.33, "rms_fermi_velocity_1e5_m_per_s": 3.44, "resistivity_times_mean_free_path_1e-16_ohm_m2": 32.0, "lowest_plasma_frequency_eV": 2.1, "highest_plasma_frequency_eV": 2.43, "resistivity_times_mean_free_path_along_best_axis_1e-16_ohm_m2": 28.4, "resistivity_times_mean_free_path_along_worst_axis_1e-16_ohm_m2": 43.0, "spin_polarisation_of_current_percent": -3}, "ground_state": {"method": "r²SCAN", "program": "dft", "energy_above_hull_meV_per_atom": 34, "magnetic_order": "ferromagnetic", "kind_of_order_is_decided_in_this_method": false}, "notes_on_the_results": {"notes": ["The plasma frequency is 2.43 eV in the ab plane and 2.10 along c, with a root mean square of 2.33.", "The resistivity times λ is 28.4 × 10⁻¹⁶ Ω m² in the ab plane and 43.0 along c, with a harmonic mean of 32.0.", "The mean plasma frequency is 1.62 eV for the majority spin and 1.67 eV for the minority spin, which add in squares. In these sums the two spins have 0.22 and 0.18 states per eV and atom, with root-mean-square velocities of 3.24 and 3.68 × 10⁵ m/s. With one relaxation time, the current's spin polarisation is 3%, in favour of the minority spin.", "The remaining notes are on the crystal's structure and ground state.", "The crystal lies 34 meV per atom above another structure of this formula, a measured one (COD 1531888) in space group R-3m.", "DFT often gives a metal weak moments that the real one lacks, so this one's may not be real."]}, "run_times": {"this_property": ["r²SCAN single point with band energies (6 atoms, 784 k-points, bands at 63 k-points, spin-polarised): 28 s on 4 vCPUs (AMD EPYC).", "r²SCAN single point with band energies, 2 runs (6 atoms, 784 k-points, spin-polarised): 11 s (bands at 148 k-points) and 15 s (bands at 320 k-points) on 16 vCPUs (AMD EPYC).", "BoltzTraP2, band interpolation and Boltzmann transport, 2 runs (6 atoms, 8 bands): 5 s (63 irreducible k-points) and 6 s (148 irreducible k-points) on 4 vCPUs (AMD EPYC).", "Together these used 9.5 vCPU-minutes."]}}